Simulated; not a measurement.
{"formula": "AgAlSe2", "space_group": "P4_2/m", "property": "Seebeck coefficient against doping and temperature", "of": {"carriers": "electrons"}, "method": {"name": "Boltzmann equation at a constant relaxation time, on r²SCAN's bands with spin–orbit coupling and without rVV10", "program": "The DFT code and BoltzTraP2 26.3.1", "known_error": "In our only tests with gaps over 1 eV in r²SCAN, on three oxides and TiCoSb, whose gaps reach 2.2 eV, it fell short of all 14 measured coefficients, typically by a third."}, "notes": ["BoltzTraP2 interpolated the bands from 212 k-points that symmetry leaves distinct, and misses further points near the edges by about 2 meV.", "Each mass is that of one parabolic band with as many electrons and the same conductivity or Seebeck coefficient.", "The values without an axis are for grains of all orientations side by side.", "While one sign of carrier conducts, the coefficient depends on how the relaxation time changes with energy, and not on its length. The second set of values has scattering in proportion to the density of states, which in doped crystals missed measurements by more, nearly always falling short, and sometimes had the wrong sign.", "Doping only moves the Fermi level in the static crystal's bands, which is crude at 10²¹ per cm³. Phonon drag and polarons are left out, and whether the crystal can be so doped or so heated isn't calculated.", "The remaining notes are on the crystal's structure and ground state.", "r²SCAN+rVV10 puts Cu's and Ag's filled d levels too high, so such a compound's gap is typically 0.6 to 1.1 eV too narrow, and can close."], "structure": {"cell": {"a": 6.095, "c": 6.073}, "sites": [["Ag", "2c", 0, 0.5, 0], ["Al", "2e", 0, 0, 0.25], ["Se", "4j", 0.2521, 0.177, 0]], "relaxed_in": "r²SCAN+rVV10", "starting_structure": "a calculated one from the Open Quantum Materials Database"}, "values": {"net_doping_per_cm3": [1e+18, 1e+19, 1e+20, 1e+21], "seebeck_coefficient_microvolt_per_K": {"300 K": [-447, -252, -86, -51], "600 K": [-533, -336, -155, -87], "900 K": [-602, -405, -223, -117]}, "seebeck_coefficient_with_scattering_by_density_of_states_microvolt_per_K": {"300 K": [-414, -221, -68, -26], "600 K": [-489, -292, -104, -15], "900 K": [-530, -332, -139, -19]}, "seebeck_coefficient_by_axis_microvolt_per_K": {"a": {"300 K": [-449, -254, -86, -44], "600 K": [-535, -338, -157, -81], "900 K": [-604, -407, -223, -113]}, "c": {"300 K": [-445, -249, -86, -60], "600 K": [-530, -333, -152, -96], "900 K": [-601, -404, -222, -122]}}, "conductivity_over_relaxation_time_1e18_per_ohm_m_s": {"300 K": [0.045, 0.45, 4.9, 37], "600 K": [0.047, 0.47, 4.8, 37], "900 K": [0.046, 0.46, 4.5, 36]}, "conductivity_over_relaxation_time_by_axis_1e18_per_ohm_m_s": {"a": {"300 K": [0.038, 0.39, 4.3, 32], "600 K": [0.041, 0.41, 4.2, 32], "900 K": [0.04, 0.4, 3.9, 31]}, "c": {"300 K": [0.058, 0.59, 6.3, 45], "600 K": [0.06, 0.6, 6.1, 47], "900 K": [0.058, 0.58, 5.6, 47]}}, "fermi_level_above_the_conduction_band_bottom_eV": {"300 K": [-0.07, 0.0, 0.12, 0.39], "600 K": [-0.19, -0.07, 0.1, 0.38], "900 K": [-0.34, -0.16, 0.05, 0.36]}, "conductivity_mass_in_electron_masses": {"300 K": [0.63, 0.62, 0.57, 0.77], "600 K": [0.6, 0.6, 0.59, 0.76], "900 K": [0.62, 0.62, 0.63, 0.77]}, "seebeck_mass_in_electron_masses": {"300 K": [0.7, 0.69, 0.65, 1.7], "600 K": [0.68, 0.68, 0.69, 1.5], "900 K": [0.78, 0.78, 0.84, 1.5]}, "highest_power_factor_over_relaxation_time_1e10_W_per_m_K2_s": {"300 K": 9.4, "600 K": 28, "900 K": 50}, "doping_at_that_power_factor_per_cm3": {"300 K": 1e+21, "600 K": 1e+21, "900 K": 1e+21}, "seebeck_coefficient_at_that_power_factor_microvolt_per_K": {"300 K": -51, "600 K": -87, "900 K": -117}, "with_a_coefficient_of_at_least_100_microvolt_per_K": {"highest_power_factor_over_relaxation_time_1e10_W_per_m_K2_s": {"300 K": 3.8, "600 K": 18}, "doping_at_that_power_factor_per_cm3": {"300 K": 5e+19, "600 K": 4e+20}, "seebeck_coefficient_at_that_power_factor_microvolt_per_K": {"300 K": -127, "600 K": -100}}, "gap_of_these_bands_eV": 2.73}, "ground_state": {"method": "r²SCAN+rVV10", "program": "dft", "energy_above_hull_meV_per_atom": 97, "magnetic_order": "none"}, "notes_on_the_results": {"notes": ["The bands have a gap of 2.73 eV, against a gap of 2.73 eV without spin–orbit coupling.", "Within 0.3 eV of their bottom, the conduction bands have minima at Γ (one valley).", "The highest power factor is sought among the dopings of 10¹⁷ to 10²¹ per cm³ that give the coefficient the carriers' own sign, and leave the Fermi level within 0.5 eV of the gap. At 300, 600 and 900 K it is still rising at one of those limits. At 300 and 600 K its coefficient is under 100 μV/K in size, so the carriers' own conduction of heat would leave a poor thermoelectric.", "The remaining notes are on the crystal's structure and ground state.", "The crystal lies 97 meV per atom above another structure of this formula, a measured one (COD 1509160) in space group I-42d."]}, "run_times": {"this_property": ["r²SCAN single point, 2 runs (8 atoms): 4 s (48 k-points) and 7 s (180 k-points) on 4 vCPUs (AMD EPYC).", "r²SCAN single point with band energies, 3 runs (8 atoms, 48 k-points): from 7 s (bands at 6 k-points) to 11 s (bands at 62 k-points) on 4 vCPUs (AMD EPYC), summing to 26 s.", "r²SCAN+SOC single point with band energies, 3 runs (8 atoms, 48 k-points): from 12 s (bands at 33 k-points) to 24 s (bands at 115 k-points) on 16 vCPUs (AMD EPYC), summing to 59 s.", "BoltzTraP2, band interpolation and Boltzmann transport (8 atoms, 11 bands, 212 irreducible k-points): 5 s on 4 vCPUs (AMD EPYC).", "BoltzTraP2, band interpolation and search for valleys (8 atoms, 11 bands, 212 irreducible k-points): 3 s on 4 vCPUs (AMD EPYC).", "Together these used 19 vCPU-minutes."]}}